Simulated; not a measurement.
{"formula": "Sc4RhAu3", "space_group": "Pmmm", "property": "Mössbauer parameters", "of": {"nucleus": "197Au"}, "method": {"name": "r²SCAN", "program": "dft", "known_error": "Those of linear gold(I) were 11 to 38% too small, and those of square-planar gold(III) up to 1.9 mm/s off, most of all where the measured one is near zero."}, "notes": ["Spin–orbit coupling is left out, which can move the gradients at and beside Au. In our tests it moved some heavy elements' by next to nothing, and Bi's in Bi₂Se₃ by over half.", "The line was fitted to shifts from −1.47 to +2.45 mm/s, so one outside that range may be further off."], "caution": "Some of these results are doubtful; see the notes after them.", "values": {"sites": {"Au1": {"isomer_shift_mm_per_s": null, "quadrupole_splitting_mm_per_s": -0.19, "Vzz_1e21_V_per_m2": -1.79, "asymmetry": 0.14, "Vzz_axis": "along a"}, "Au2": {"isomer_shift_mm_per_s": null, "quadrupole_splitting_mm_per_s": 0.18, "Vzz_1e21_V_per_m2": 1.69, "asymmetry": 0.25, "Vzz_axis": "along a"}}}, "structure": {"cell": {"a": 3.344, "b": 4.744, "c": 9.431}, "sites": [["Sc", "1a", 0, 0, 0], ["Sc", "1c", 0, 0, 0.5], ["Sc", "2r", 0, 0.5, 0.2379], ["Rh", "1f", 0.5, 0.5, 0], ["Au", "1h", 0.5, 0.5, 0.5], ["Au", "2s", 0.5, 0, 0.2466]], "relaxed_in": "r²SCAN", "starting_structure": "a calculated one from the Alexandria database"}, "ground_state": {"method": "r²SCAN", "program": "dft", "energy_above_hull_meV_per_atom": 29, "magnetic_order": "none"}, "notes_on_the_results": {"notes": ["The parameters are for atoms at rest. Velocities are for the γ ray of 77.3 keV. The splitting has the sign of eQVzz, for the ground level's tabulated quadrupole moment Q of +547 mb (Stone, IAEA, INDC(NDS)-0833, 2021). A site's number counts its element's sites in the structure's order.", "At Au1 the isomer shift comes out as +5.71 mm/s.", "At Au1, a coarser mesh of k-points changes the quadrupole splitting by 0.02 mm/s.", "At Au2 the isomer shift comes out as +5.92 mm/s.", "At Au2, a coarser mesh of k-points changes the quadrupole splitting by 0.02 mm/s.", "By Löwdin's projections in the DFT code, Au1's d orbitals hold 9.61 electrons, and dxy + dx²−y² − (dxz + dyz)/2 − dz² is 0.00, with z along the axis of Vzz; Au2's d orbitals hold 9.59 electrons, and dxy + dx²−y² − (dxz + dyz)/2 − dz² is 0.00, with z along the axis of Vzz. These counts move charge from anions to cations, so they compare only between sites with like neighbours, and to about 0.03 electron. A positive imbalance makes Vzz more positive, but uneven p orbitals, which aren't counted, often outweigh it.", "The isomer shift is against a source in Pt, from the density at the nucleus by a straight line that is fitted to the measured shifts of 12 sites. It misses those by nearly a fifth of their range, so the shift isn't given as a value."]}, "run_times": {"this_property": ["r²SCAN single point with electric field gradients (8 atoms, 2,448 k-points): 2.4 min on 4 vCPUs (Intel Xeon).", "r²SCAN single point with electric field gradients on a coarser k-mesh as a check (8 atoms, 1,260 k-points): 39 s on 4 vCPUs (Intel Xeon).", "r²SCAN single point (8 atoms, 576 k-points): 33 s on 4 vCPUs (AMD EPYC).", "Together these used 15 vCPU-minutes."]}}